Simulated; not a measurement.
{"formula": "Sr4PtO6", "space_group": "R-3c", "property": "dielectric response", "method": {"name": "r²SCAN perturbation theory, at 0 K", "program": "dft", "known_error": "In our tests against measurements, in r²SCAN, electronic permittivities under 5, in transition metals' compounds, were typically 10% off (4 crystals), and static ones under 20 were 4% off (85, mostly measured at room temperature)."}, "notes": ["The indices and the reflectance, at normal incidence, hold well below the gap and above the vibrations, and the polarisability is by Clausius and Mossotti's relation. A single permittivity is a mean over directions, and the single index and the reflectance follow from the mean electronic permittivity. The principal indices are listed lowest first, and the birefringence is their spread.", "Tensors have x along a and y in the plane of a and b, and a Born tensor is that of the atom at its site's listed position, with a row for each direction of the field. An element's sites are numbered in the structure's order.", "The listed frequencies are harmonic, at Γ and transverse, with each degenerate set given once. Stability away from Γ wasn't calculated.", "The values leave out spin–orbit coupling.", "The remaining notes are on the crystal's structure and ground state.", "In our tests on compounds of Rh, Ir, Pd, Pt or Au with oxygen or a halogen, the gap in r²SCAN was typically 30 to 50% narrower than HSE06's, which may itself be too wide."], "values": {"static_permittivity": 14.0, "electronic_permittivity": 4.25, "ionic_permittivity": 9.72, "refractive_index": 2.06, "principal_refractive_indices": [2.042, 2.042, 2.1], "birefringence": 0.058, "reflectance_below_the_gap": 0.12, "electronic_polarisability_Å3_per_formula_unit": 20.3, "static_permittivity_tensor": [[14.3, 0, 0], [0, 14.3, 0], [0, 0, 13.3]], "electronic_permittivity_tensor": [[4.17, 0, 0], [0, 4.17, 0], [0, 0, 4.41]], "born_charges_e": [{"site": "Sr1", "mean": 2.45, "tensor": [[1.71, 0, 0], [0, 1.71, 0], [0, 0, 3.94]]}, {"site": "Sr2", "mean": 2.6, "tensor": [[2.48, 0, 0], [0, 2.95, 0.53], [0, 0.41, 2.36]]}, {"site": "Pt", "mean": 2.06, "tensor": [[2.01, -0.06, 0], [0.06, 2.01, 0], [0, 0, 2.14]]}, {"site": "O", "mean": -2.05, "tensor": [[-1.66, 0.39, -0.29], [0.31, -2.3, 0.64], [-0.28, 0.59, -2.19]]}], "infrared_active_frequencies_cm-1": [105, 122, 124, 127, 129, 167, 179, 223, 274, 306, 334, 375, 390, 405, 442, 457, 510], "permittivity_that_each_adds": [1.34, 1.06, 0.12, 1.99, 0.17, 0.92, 0.76, 0.66, 0.01, 0.33, 0.15, 0.0, 0.59, 0.06, 0.49, 0.85, 0.23], "other_optical_frequencies_cm-1": [82, 105, 112, 114, 147, 154, 158, 160, 193, 197, 222, 225, 253, 289, 314, 348, 375, 376, 434, 462, 492, 527, 541, 552, 564], "highest_polar_longitudinal_frequency_cm-1": 579}, "structure": {"cell": {"a": 9.749, "c": 11.913}, "sites": [["Sr", "6a", 0, 0, 0.25], ["Sr", "18e", 0.368, 0, 0.25], ["Pt", "6b", 0, 0, 0], ["O", "36f", 0.0272, 0.1852, 0.4]], "relaxed_in": "r²SCAN", "starting_structure": "a measured one from the Crystallography Open Database"}, "ground_state": {"method": "r²SCAN", "program": "dft", "energy_above_hull_meV_per_atom": 0, "magnetic_order": "none"}, "notes_on_the_results": {"notes": ["Of the 9.72 that the ions add to the mean permittivity, 1.99 comes from the vibration at 127 cm⁻¹ (kinetic energy 50% Pt, 36% Sr and 14% O), 1.34 from that at 105 cm⁻¹ (79% Sr and 16% Pt) and 1.06 from that at 122 cm⁻¹ (68% Sr and 27% Pt). The polar vibrations' mean frequency, weighted by what each adds and taken over inverse squares, is 152 cm⁻¹.", "The lowest optical vibration's kinetic energy is 87% Sr and 13% O, and the highest one's 100% O.", "The structure's symmetry forbids piezoelectricity."]}, "run_times": {"this_property": ["r²SCAN DFPT Γ-point phonons, permittivity and Born charges with their ground state (22 atoms, 54 k-points, 54-point k-mesh for the density and further k-points of its own for the field's response): 59 s on 16 vCPUs (AMD EPYC)."]}}